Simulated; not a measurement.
{"formula": "C2H12N6O6S2Zn", "space_group": "Fdd2", "property": "surface energy and band edges", "of": {"face": "(1 0 0)", "termination": "H, with N (out of NO) at 0.66 Å, 2 H (out of H3N) at 0.80 Å, CNS (out of CNSO) at 1.58 Å, O (out of CNSO) at 1.73 Å, O at 1.96 Å, H at 2.25 Å, HN (out of H3N) at 2.46 Å, O (out of NO) at 2.70 Å, H at 2.96 Å, ZnH2 at 3.15 Å and NO at 3.61 Å beneath it as cut"}, "method": {"name": "r²SCAN+rVV10 on a slab, with HSE06 for the band edges that are marked so", "program": "dft", "known_error": "In our tests on ten faces, ionisation energies were on average 0.4 eV off in HSE06 and 0.8 in r²SCAN, and up to 1.1 and 1.7 too low (MgO), and seven faces' affinities 0.3 and 0.4 eV off on average, and up to 0.9 and 1.2; the surface energy is untested."}, "notes": ["The band edges are the crystal's own, and leave out the face's states in the gap.", "The cut isn't flat, but goes round some atoms.", "The cut breaks 2.0 Zn–O (1.95 Å) bonds per nm², besides 3.9 H···O (1.94 to 2.01 Å) hydrogen bonds, for the two new faces together.", "The slab is bare and stoichiometric. A learned potential (PET-OMat) chose its cut and starting positions, from which r²SCAN+rVV10 relaxed it, with its middle held. A reconstruction may have been missed.", "The remaining notes are on the crystal's structure and ground state.", "The gap in r²SCAN+rVV10 is typically 20 to 30% too narrow, by our tests."], "caution": "Some of these results are doubtful; see the notes after them.", "values": {"surface_energy_J_per_m2": 0.32, "ionisation_energy_eV": 6.05, "electron_affinity_eV": 0.88, "ionisation_energy_hse06_eV": 6.7, "electron_affinity_hse06_eV": 0.38, "gap_at_face_eV": 4.64, "filled_surface_states_above_valence_top_eV": 0.29, "empty_surface_states_below_conduction_bottom_eV": 0.25, "tensile_surface_stress_averaged_over_directions_N_per_m": 0.2, "outer_atoms_move_out_from_slab_middle_A": {"H": -1.42}}, "structure": {"cell": {"a": 11.853, "b": 14.313, "c": 14.194}, "sites": [["Zn", "8a", 0, 0, 0.0019], ["C", "16b", 0.118, 0.1147, 0.5629], ["O", "16b", 0.0379, 0.0932, 0.0964], ["O", "16b", 0.0998, 0.2247, 0.0009], ["O", "16b", 0.1195, 0.2272, 0.1717], ["N", "16b", 0.0405, 0.1144, 0.6307], ["N", "16b", 0.0554, 0.2966, 0.8103], ["N", "16b", 0.1195, 0.1822, 0.4987], ["H", "16b", 0.0156, 0.3325, 0.1366], ["H", "16b", -0.0013, 0.2928, 0.7569], ["H", "16b", 0.0511, 0.0695, 0.6851], ["H", "16b", 0.0608, 0.2444, 0.858], ["H", "16b", 0.0531, 0.227, 0.4962], ["H", "16b", 0.076, 0.4277, 0.6938], ["S", "16b", 0.115, 0.4142, 0.332]], "relaxed_in": "r²SCAN+rVV10", "starting_structure": "a measured one from the Crystallography Open Database", "slab": {"atoms": 174, "thickness_A": 17.8, "surface_cell": {"a": 10.08, "b": 10.08, "gamma": 90.5}}}, "ground_state": {"method": "r²SCAN+rVV10", "program": "dft", "energy_above_hull_meV_per_atom": 83, "magnetic_order": "none"}, "notes_on_the_results": {"notes": ["Relaxing moves H atoms by up to 1.6 Å, so the values are of a face that has rearranged, and may no longer end as it was cut.", "The lowest of the face's empty states lies only 1.12 eV under the vacuum level, and so may reach well outside the face."]}, "run_times": {"this_property": ["The learned potential PET-OMat, first guess at the structure, which DFT may not use (58 atoms): 21 s on 4 vCPUs (AMD EPYC).", "The learned potential PET-OMat, screening and relaxations of candidate slabs, 6 runs: from 6 s (at most 128 atoms) to 17 min (at most 200 atoms, 6 faces) on 16 vCPUs (AMD EPYC), summing to 54 min.", "r²SCAN+rVV10 relaxation in a fixed cell, 5 runs (4 k-points, cell with vacuum): from 76 s (116 atoms, 9 steps) to 7.6 min (116 atoms, 21 steps) on 16 vCPUs, summing to 21 min.", "r²SCAN+rVV10 single point, 18 runs: from 13 s (58 atoms, 20 k-points) to 17 min (174 atoms, 36 k-points, cell with vacuum) on 16 vCPUs, summing to 53 min.", "r²SCAN+rVV10 single point with band energies, 3 runs: from 20 s (58 atoms, 16 k-points, bands at 1 k-point) to 5.2 min (174 atoms, 9 k-points, bands at 14 k-points, cell with vacuum) on 16 vCPUs (Intel Xeon), summing to 7.5 min.", "r²SCAN+rVV10 single point with band energies (58 atoms, 2×2×2 k-mesh, bands at 1 k-point): 22 s on 4 vCPUs (Intel Xeon).", "HSE06 single point with band energies (58 atoms, 2×2×2 k-mesh, bands at 1 k-point): 42 s on 16 vCPUs (AMD EPYC).", "HSE06 single point (116 atoms, 4 k-points, cell with vacuum): 85 s on 16 vCPUs (AMD EPYC).", "Together these used 37 vCPU-hours.", "These runs were for 6 cuts of its faces together."]}}